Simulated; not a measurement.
{"formula": "NaSnBrCl2", "space_group": "P2_1/m", "property": "electric field gradients and quadrupole couplings", "method": {"name": "r²SCAN+rVV10", "program": "dft", "known_error": "In our tests on 74 crystals, 83 quadrupole couplings of various elements lay typically 10% from the measured ones, and within 25% four times in five, though small ones can be far off."}, "notes": ["The gradients are for atoms at rest. Vzz is the tensor's principal value of largest size. A coupling is the size of eQVzz/h, for the isotope's tabulated quadrupole moment Q (Stone, IAEA, INDC(NDS)-0833, 2021). A site's number counts its element's sites in the structure's order.", "Spin–orbit coupling is left out, which can move the gradients at and beside Sn. In our tests it moved some heavy elements' by next to nothing, and Bi's in Bi₂Se₃ by over half.", "The remaining notes are on the crystal's structure and ground state.", "The gap of a halide in r²SCAN+rVV10 is typically 25 to 35% too narrow, by our tests."], "caution": "Some of these results are doubtful; see the notes after them.", "structure": {"cell": {"a": 6.274, "b": 5.249, "c": 8.734, "beta": 74.94}, "sites": [["Na", "2e", 0.1703, 0.25, 0.0915], ["Sn", "2e", 0.2521, 0.25, 0.5832], ["Br", "2e", 0.5268, 0.25, 0.2303], ["Cl", "2e", -0.0483, 0.25, 0.8552], ["Cl", "2e", 0.9063, 0.25, 0.4452]], "relaxed_in": "r²SCAN+rVV10", "starting_structure": "a calculated one from the Alexandria database"}, "values": {"sites": {"Na": {"Vzz_1e21_V_per_m2": 1.15, "asymmetry": 0.36, "isotope": "23Na", "quadrupole_coupling_size_MHz": 2.9, "highest_NQR_line_MHz": 1.48}, "Sn": {"Vzz_1e21_V_per_m2": -10.6, "asymmetry": 0.59}, "Br": {"Vzz_1e21_V_per_m2": -4.94, "asymmetry": 0.82, "isotope": "79Br", "quadrupole_coupling_size_MHz": 36.9, "highest_NQR_line_MHz": 20.4}, "Cl1": {"Vzz_1e21_V_per_m2": 7.42, "asymmetry": 0.22, "Vzz_axis": "towards a neighbouring Sn", "isotope": "35Cl", "quadrupole_coupling_size_MHz": 14.7, "highest_NQR_line_MHz": 7.39}, "Cl2": {"Vzz_1e21_V_per_m2": -8.18, "asymmetry": 0.15, "Vzz_axis": "at 85° to its shortest bond (to Sn)", "isotope": "35Cl", "quadrupole_coupling_size_MHz": 16.2, "highest_NQR_line_MHz": 8.11}}}, "ground_state": {"method": "r²SCAN+rVV10", "program": "dft", "energy_above_hull_meV_per_atom": 91, "magnetic_order": "none"}, "notes_on_the_results": {"notes": ["By Löwdin's projections, Cl1's p orbital along the axis of Vzz holds 1.74 electrons, and the two across it 1.93 each on average; Cl2's p orbital along the axis of Vzz holds 1.94 electrons, and the two across it 1.74 each on average. These counts move charge from anions to cations, so they compare only between sites with like neighbours, and to about 0.03 electron. In our tests an imbalance of under 0.2 electron followed the gradient poorly.", "Where the asymmetry is near 1, Vzz's sign and axis say little.", "The remaining notes are on the crystal's structure and ground state.", "The crystal's relaxation moved far from the starting structure."]}, "run_times": {"this_property": ["r²SCAN+rVV10 single point with electric field gradients (10 atoms, 144 k-points): 10 s on 16 vCPUs (Intel Xeon).", "r²SCAN+rVV10 single point (10 atoms, 144 k-points): 14 s on 16 vCPUs (Intel Xeon).", "Together these used 6.4 vCPU-minutes."]}}